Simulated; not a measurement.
{"formula": "Sc2Hf2Zr", "space_group": "R-3m", "property": "orbital make-up of the electronic states", "method": {"name": "r²SCAN, with Löwdin's projections of the states", "program": "our DFT code", "known_error": "In our tests on 61 crystals, our DFT code and VASP agreed within 0.05 eV on a centre and 1 point on a share nine times in ten, but another choice of orbitals often changes a share by 10 to 60% of itself, and typically moves a centre by 0.1 eV, or by 0.3 for an early metal's d and 0.7 for a metal's p."}, "notes": ["Our DFT code projects the states on free atoms' orbitals, made orthogonal by Löwdin's method, and our own script averages over energy, so counts and shares are approximate.", "A shell's centre is the mean energy of the middle 80% of its filled states, over all its element's atoms, and its marks are the means around their 10% and 90% points. Its count includes its share of the bonds, so a formally empty shell has one too.", "Energies are from the Fermi level, and states are counted down to −17 eV. A shell may have gaps between its marks, so its centre is a mean and needn't be a level. Weight in a distant band can pull a mark far out, and the centre too.", "Densities of states are of both spins, and are converged to about 5%, except beside narrow peaks and in dips. Those at the Fermi level are averaged over about 0.1 eV, so beside a steep edge they take in its tail.", "The rest of the states lies in shells that aren't named, such as most elements' outer s, or in no orbital, as between the atoms. Most metals' empty p shells aren't projected on, so their neighbours' counts and shares take in part of that weight.", "The d shell of Sc is wide enough to take in part of the neighbours' states, so its weight in the filled states and at the Fermi level can be too high.", "These states are calculated without spin–orbit coupling, which would split Hf 5d."], "caution": "The crystal's structure or ground state is in some doubt; see the notes after the results.", "structure": {"cell": {"a": 3.197, "c": 39.69}, "sites": [["Sc", "6c", 0, 0, 0.4006], ["Hf", "6c", 0, 0, 0.1978], ["Zr", "3a", 0, 0, 0]], "relaxed_in": "r²SCAN", "starting_structure": "a calculated one from the Alexandria database"}, "values": {"filled_shells": {"Sc 3d": {"electrons_per_atom": 1.8, "centre_eV": -1.02, "lower_mark_eV": -2.4, "upper_mark_eV": -0.2}, "Hf 5d": {"electrons_per_atom": 3.1, "centre_eV": -1.47, "lower_mark_eV": -3.1, "upper_mark_eV": -0.3}, "Zr 4d": {"electrons_per_atom": 3.2, "centre_eV": -1.23, "lower_mark_eV": -2.4, "upper_mark_eV": -0.3}}, "states_at_the_fermi_level_per_eV_per_atom": 1.26, "mean_states_per_eV_per_atom_in_ranges_from_the_fermi_level": {"−1.5 to 0 eV": 1.21, "−0.3 to 0 eV": 1.36, "0 to 0.3 eV": 1.3, "0 to 1.5 eV": 1.34}, "shares_at_the_fermi_level_percent": {"Hf 5d": 32, "Sc 3d": 32, "Zr 4d": 20, "the rest": 15}, "states_at_the_fermi_level_per_eV_per_atom_of_its_element": {"Sc 3d": 1.0, "Hf 5d": 1.02, "Zr 4d": 1.29}}, "ground_state": {"method": "r²SCAN", "program": "our DFT code", "energy_above_hull_meV_per_atom": 96, "magnetic_order": "antiferromagnetic"}, "notes_on_the_results": {"notes": ["Within 1.5 eV of the Fermi level the density of states, per eV and atom and averaged over about 0.1 eV, is highest (1.58) at +0.70 eV. Within 1.5 eV of the Fermi level it is lowest (1.07) at −0.45 eV.", "The remaining notes are on the crystal's structure and ground state.", "DFT often gives a metal weak moments that the real one lacks, so this one's may not be real."]}, "run_times": {"this_property": ["Our DFT code, r²SCAN single point with density of states (5 atoms, 13×13×13 k-mesh, 24×24×24 k-mesh for the density of states, spin-polarised): 15 min on 16 vCPUs (Intel Xeon)."]}}